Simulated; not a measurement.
{"formula": "MgZnSnSe4", "space_group": "I-4", "property": "Pockels effect", "method": {"name": "r²SCAN perturbation theory for χ⁽²⁾, the Raman tensors and the Born charges, and r²SCAN+rVV10 finite displacements for the vibrations at Γ, in a clamped cell at 0 K and at low optical frequency", "program": "The DFT code, with our own scripts for combining those by Veithen, Gonze and Ghosez's formula", "known_error": "In our tests on ten bulk crystals with gaps over 1.5 eV in r²SCAN, a main entry was typically 16% from the measured one and 0.6 to 1.3 times it, but three or four times off against films of AlN and GaN, and other entries were rougher."}, "notes": ["r is in Voigt's notation, with x, y and z along a, b and c. Symmetry gives the entries that aren't listed, and all change sign in the inverted crystal.", "Each largest value is over all polarisations of the light and directions of the field. The field's sense, which isn't given, is the one that makes r positive, and its parts' signs follow that.", "A field E changes the refractive index n by −n³rE/2.", "The values leave out spin–orbit coupling.", "The remaining notes are on the crystal's structure and ground state.", "The gap in r²SCAN+rVV10 is typically 20 to 30% too narrow, by our tests.", "With spin–orbit coupling a gap in r²SCAN+rVV10 is usually too narrow, so it needn't be nearer the real one than the gap without."], "values": {"largest_r_pm_per_V": 5.71, "largest_n3r_pm_per_V": 89.3, "largest_n3r_over_the_permittivity_along_the_field_pm_per_V": 9.85, "of_the_largest_r": {"light_polarised": "at θ = 52° from z and φ = −38° from x", "field": "at θ = 61° from z and φ = −39° from x", "electrons_part_pm_per_V": 4.72, "ions_part_pm_per_V": 0.98, "clamped_permittivity_along_the_field": 9.11, "vibrations_that_give_most": [{"frequency_cm-1": 69, "part_pm_per_V": 0.98, "kinetic_energy": "63% on Se, 16% on Zn and 16% on Sn"}, {"frequency_cm-1": 229, "part_pm_per_V": -0.5, "kinetic_energy": "57% on Se and 42% on Sn"}, {"frequency_cm-1": 99, "part_pm_per_V": 0.46, "kinetic_energy": "63% on Se, 18% on Sn and 13% on Zn"}]}, "r_pm_per_V": {"r41": -5.0, "r63": -4.39, "r51": 1.11, "r13": 1.04}, "electrons_parts_pm_per_V": {"r41": -3.97, "r63": -4.28, "r51": 0.7, "r13": 0.76}, "ions_parts_pm_per_V": {"r41": -1.04, "r63": -0.11, "r51": 0.41, "r13": 0.28}, "refractive_indices_for_light_polarised": {"across c": 2.464, "along c": 2.56}}, "structure": {"cell": {"a": 5.737, "c": 11.21}, "sites": [["Mg", "2a", 0, 0, 0], ["Zn", "2c", 0, 0.5, 0.25], ["Sn", "2b", 0, 0, 0.5], ["Se", "8g", 0.2352, 0.259, 0.6395]], "relaxed_in": "r²SCAN+rVV10", "starting_structure": "a calculated one from the Alexandria database"}, "ground_state": {"method": "r²SCAN+rVV10", "program": "dft", "energy_above_hull_meV_per_atom": 43, "magnetic_order": "none"}, "notes_on_the_results": {"notes": ["The electrons' response keeps r²SCAN's own gap, which is about 1.7 eV on its k-mesh, though a mesh can miss the band edges. The cell is clamped, as above its acoustic resonances, so the part that a piezoelectric strain adds is left out.", "The product n³r is largest for about the same light and field as r.", "The ratio of n³r to the clamped permittivity along the field is largest for about the same light and field as r."]}, "run_times": {"this_property": ["r²SCAN DFPT Raman tensors and χ⁽²⁾ with their ground state (7 atoms, 4×4×4 k-mesh, 7×7×7 k-mesh for the density and further k-points of its own for the field's response): 7.6 min on 16 vCPUs (Intel Xeon).", "r²SCAN+rVV10 finite-difference Γ-point phonons with their ground state (7 atoms, 75 k-points): 41 s on 16 vCPUs (AMD EPYC).", "r²SCAN DFPT permittivity and Born charges with their ground state (7 atoms, 75 k-points, 7×7×7 k-mesh for the density and further k-points of its own for the field's response): 43 s on 16 vCPUs (AMD EPYC).", "Together these used 2.4 vCPU-hours."]}}